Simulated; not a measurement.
{"material": "amorphous Ho₀.₈Mg₀.₂O₁.₄ on InGaP₂", "family": "amorphous insulators on silicon, germanium and other cubic channels", "design": {"channel": "InGaP2", "host": "Ho", "guest": "Mg", "share": 0.2, "nitrogen": 0}, "what": "one cell of amorphous Ho₀.₈Mg₀.₂O₁.₄", "formula": "Ho32Mg8O56", "method": "Quenched from the melt with the learned potential PET-MAD, which also gave the vibrations, and relaxed with its cell in r²SCAN (our DFT code). The gap with vibrations is from one snapshot, so its difference from the gap at rest is noisy. A gap is at Γ. It passes over one filled level for every 20 anions, and up to as many empty ones that are spread over fewer than ten atoms. The optical permittivity is from r²SCAN in VASP.", "check_against_measurements": {"summary": "This method failed its check, against internal photoemission from one group on 12 channels and photoemission from seven groups on silicon. Between channels, a change in the insulator's conduction edge over the channel's valence edge was 0.68 eV off (root mean square), where 0.5 was allowed and predicting no change gives 0.70. A change of insulator was 0.69 eV off for electrons, against 0.64, and 0.87 for holes, against 0.92. Without silica, both were about twice as far off as predicting no change. Against internal photoemission, the conduction edges of insulators other than silica lay 0.5 eV too low on silicon, on average, and 0.5 eV too high on germanium. Barriers for holes were 0.7 eV too high on average, and Al₂O₃'s and HfO₂'s on silicon 0.9 to 2.3 eV too high. Nine of the alloy channels weren't compared, SiGe among them. The channel's gap, which the barrier for electrons subtracts, is unchecked, as are the density, the permittivity and the bonds.", "properties": {}}, "known_limit": "Where our DFT code holds a lanthanide's 4f shell in the core, it uses pslibrary's PAW files with an added f projector. That projector was set by agreement with VASP, so a repeat in VASP isn't wholly independent.", "caveats": ["The learned potential treated Ho as Y. DFT has Ho with its 4f shell in the core, so the edges leave out any 4f levels.", "By our own rule, a cell is partly crystallised if its cations' strongest Bragg peak is over half a perfect crystal's. Glassy ones have 0.15 to 0.4 of it, and some lie between.", "The hybrid's gaps of these glasses can miss those of real films by about 2 eV either way. Silica's is 9.9 eV against a measured 8.9 (Afanas'ev and Stesmans, 2000)."], "quench_ps": 14.7, "partly_crystallised": false, "density_g_cm3": 8.064, "optical_permittivity_zz": 3.777, "gap_ev": {"r2scan": 4.103, "hse06": 5.066, "dielectric_dependent_pbe0": 5.93, "dielectric_dependent_pbe0_with_vibrations": 5.705}, "cations": {"Ho": {"anions_around": 6.594, "median_bond_angstrom": 2.287}, "Mg": {"anions_around": 4.5, "median_bond_angstrom": 1.999}}, "largest_force_left_ev_angstrom": 0.018, "structure_from_learned_potential": {"lattice_angstrom": [[11.051, 0.0, 0.0], [0.0, 11.051, 0.0], [0.0, 0.0, 11.051]], "sites_fractional": [["Ho", 0.4733, 0.8642, 0.937], ["O", 0.5848, 0.642, 0.3348], ["Ho", 0.0277, 0.6506, 0.7891], ["O", 0.0026, 0.3471, 0.0413], ["O", 0.352, 0.963, 0.36], ["O", 0.4779, 0.2848, 0.9816], ["Ho", 0.6411, 0.3273, 0.0956], ["Ho", 0.3808, 0.1429, 0.6635], ["Ho", 0.3019, 0.1696, 0.9597], ["Ho", 0.025, 0.6711, 0.3199], ["Ho", 0.2534, 0.8419, 0.4888], ["Ho", 0.6123, 0.2414, 0.3891], ["Ho", 0.0581, 0.1335, 0.642], ["O", 0.2799, 0.3612, 0.3085], ["O", 0.6011, 0.8462, 0.1779], ["O", 0.2122, 0.6076, 0.3622], ["Mg", 0.7814, 0.6818, 0.5923], ["O", 0.9675, 0.2464, 0.7807], ["Ho", 0.6045, 0.1448, 0.8597], ["O", 0.4217, 0.6696, 0.0387], ["O", 0.8479, 0.6599, 0.4328], ["O", 0.5345, 0.013, 0.6231], ["O", 0.0033, 0.4343, 0.3368], ["O", 0.7465, 0.2249, 0.9708], ["Mg", 0.6649, 0.6128, 0.8371], ["O", 0.0407, 0.4782, 0.6388], ["Ho", 0.7448, 0.0451, 0.5674], ["Mg", 0.9916, 0.9557, 0.3372], ["O", 0.7505, 0.3408, 0.2677], ["Ho", 0.4125, 0.4809, 0.9607], ["O", 0.213, 0.5529, 0.8586], ["O", 0.5314, 0.266, 0.7163], ["O", 0.4152, 0.7643, 0.5727], ["O", 0.7183, 0.5322, 0.6714], ["O", 0.8993, 0.7533, 0.6884], ["Ho", 0.4545, 0.0032, 0.1903], ["O", 0.7028, 0.838, 0.5524], ["O", 0.5718, 0.0224, 0.0169], ["O", 0.8392, 0.6942, 0.9325], ["Mg", 0.3905, 0.3019, 0.1713], ["Ho", 0.7332, 0.019, 0.1476], ["O", 0.7974, 0.6225, 0.1899], ["Mg", 0.5546, 0.8403, 0.6516], ["O", 0.0545, 0.6007, 0.1161], ["Ho", 0.1283, 0.4241, 0.1741], ["O", 0.5432, 0.195, 0.2122], ["O", 0.7897, 0.2517, 0.5143], ["Ho", 0.9369, 0.1591, 0.985], ["O", 0.0998, 0.8346, 0.1831], ["O", 0.6218, 0.7911, 0.8133], ["Ho", 0.2246, 0.7335, 0.0424], ["O", 0.2263, 0.2316, 0.7735], ["O", 0.3927, 0.0395, 0.8396], ["O", 0.0762, 0.7943, 0.9257], ["O", 0.1093, 0.2489, 0.4855], ["O", 0.6439, 0.0235, 0.3723], ["O", 0.3175, 0.7909, 0.8499], ["Ho", 0.9318, 0.2314, 0.351], ["O", 0.5739, 0.4266, 0.4434], ["O", 0.127, 0.0698, 0.9763], ["O", 0.8545, 0.8807, 0.2501], ["O", 0.001, 0.9696, 0.7386], ["Ho", 0.9333, 0.798, 0.0786], ["O", 0.9331, 0.484, 0.8467], ["Ho", 0.5938, 0.6472, 0.1359], ["Ho", 0.8694, 0.5148, 0.0288], ["Ho", 0.1122, 0.3774, 0.8598], ["O", 0.256, 0.3666, 0.0279], ["Ho", 0.1816, 0.9284, 0.8143], ["Mg", 0.0024, 0.86, 0.595], ["O", 0.4308, 0.1816, 0.4674], ["Ho", 0.7056, 0.8081, 0.3546], ["O", 0.3224, 0.9105, 0.0742], ["Ho", 0.8187, 0.8792, 0.8214], ["Ho", 0.4136, 0.5267, 0.3643], ["Mg", 0.1713, 0.003, 0.143], ["O", 0.3469, 0.4904, 0.5614], ["Ho", 0.3226, 0.649, 0.7103], ["O", 0.8541, 0.9622, 0.9996], ["O", 0.2252, 0.0154, 0.6025], ["O", 0.8753, 0.1439, 0.184], ["O", 0.4865, 0.5549, 0.7919], ["O", 0.6615, 0.5097, 0.9918], ["O", 0.0635, 0.8262, 0.4339], ["Ho", 0.5332, 0.4388, 0.6381], ["O", 0.7459, 0.0493, 0.7593], ["O", 0.483, 0.4618, 0.1739], ["O", 0.0908, 0.0896, 0.2849], ["Ho", 0.2522, 0.1608, 0.3685], ["Ho", 0.1575, 0.4415, 0.4863], ["Ho", 0.7457, 0.5122, 0.3568], ["O", 0.9326, 0.0353, 0.4961], ["Mg", 0.4876, 0.0095, 0.4587], ["O", 0.1559, 0.7615, 0.6613], ["O", 0.3059, 0.1419, 0.1653], ["Ho", 0.8707, 0.3887, 0.682]]}, "structure_after_r2scan": {"lattice_angstrom": [[10.637, -0.138, -0.133], [-0.138, 10.94, -0.393], [-0.133, -0.393, 11.287]], "sites_fractional": [["Ho", 0.4936, 0.8945, 0.9373], ["O", 0.5811, 0.6694, 0.3316], ["Ho", 0.0283, 0.6292, 0.777], ["O", 0.0031, 0.3378, 0.0278], ["O", 0.3438, 0.9708, 0.3621], ["O", 0.4882, 0.2839, 0.0171], ["Ho", 0.6624, 0.2632, 0.1412], ["Ho", 0.3799, 0.1393, 0.6756], ["Ho", 0.3023, 0.1714, 0.9635], ["Ho", 0.0157, 0.6553, 0.3159], ["Ho", 0.2519, 0.8323, 0.4829], ["Ho", 0.6234, 0.24, 0.4309], ["Ho", 0.0685, 0.1379, 0.6262], ["O", 0.2938, 0.3848, 0.2987], ["O", 0.5864, 0.8405, 0.115], ["O", 0.2118, 0.6333, 0.3894], ["Mg", 0.7742, 0.6631, 0.587], ["O", 0.9547, 0.2331, 0.7613], ["Ho", 0.6004, 0.1851, 0.8745], ["O", 0.3891, 0.6145, 0.0637], ["O", 0.8401, 0.6524, 0.4273], ["O", 0.5535, 0.0242, 0.6281], ["O", 0.0208, 0.4382, 0.3194], ["O", 0.7532, 0.289, 0.9692], ["Mg", 0.6614, 0.6244, 0.8297], ["O", 0.0181, 0.4804, 0.6113], ["Ho", 0.766, 0.0673, 0.6334], ["Mg", 0.0255, 0.9329, 0.298], ["O", 0.7642, 0.3169, 0.3208], ["Ho", 0.4273, 0.4593, 0.9271], ["O", 0.2128, 0.5399, 0.8285], ["O", 0.4694, 0.3026, 0.778], ["O", 0.4226, 0.7648, 0.5652], ["O", 0.7153, 0.5284, 0.6767], ["O", 0.8968, 0.7334, 0.6905], ["Ho", 0.4601, 0.0065, 0.2001], ["O", 0.7261, 0.8503, 0.5664], ["O", 0.5965, 0.0704, 0.0489], ["O", 0.8297, 0.6792, 0.918], ["Mg", 0.4126, 0.3205, 0.1768], ["Ho", 0.7485, 0.9796, 0.1468], ["O", 0.8071, 0.5931, 0.1698], ["Mg", 0.5635, 0.8496, 0.651], ["O", 0.0732, 0.6058, 0.116], ["Ho", 0.1371, 0.4287, 0.1532], ["O", 0.5159, 0.2006, 0.2644], ["O", 0.6842, 0.2589, 0.628], ["Ho", 0.9146, 0.1499, 0.9608], ["O", 0.1097, 0.8453, 0.1662], ["O", 0.6251, 0.8045, 0.8077], ["Ho", 0.2354, 0.7361, 0.03], ["O", 0.2127, 0.2105, 0.7707], ["O", 0.4209, 0.0538, 0.8481], ["O", 0.0722, 0.7866, 0.9099], ["O", 0.1347, 0.2522, 0.4764], ["O", 0.628, 0.9964, 0.3498], ["O", 0.3293, 0.7981, 0.8516], ["Ho", 0.9509, 0.2323, 0.336], ["O", 0.5802, 0.4362, 0.4539], ["O", 0.1192, 0.0665, 0.9581], ["O", 0.8621, 0.852, 0.2465], ["O", 0.9696, 0.9746, 0.697], ["Ho", 0.9382, 0.7618, 0.0688], ["O", 0.9352, 0.4686, 0.8363], ["Ho", 0.5818, 0.6379, 0.1274], ["Ho", 0.8331, 0.4788, 0.9975], ["Ho", 0.1093, 0.3639, 0.8575], ["O", 0.2573, 0.3645, 0.0062], ["Ho", 0.1749, 0.9197, 0.8023], ["Mg", 0.9925, 0.8282, 0.5895], ["O", 0.431, 0.1888, 0.4969], ["Ho", 0.7165, 0.8151, 0.3762], ["O", 0.3321, 0.9187, 0.0642], ["Ho", 0.8277, 0.8649, 0.825], ["Ho", 0.4211, 0.5431, 0.3835], ["Mg", 0.1689, 0.0114, 0.1209], ["O", 0.3494, 0.494, 0.5585], ["Ho", 0.3285, 0.6515, 0.7041], ["O", 0.8716, 0.9394, 0.006], ["O", 0.2287, 0.0008, 0.6161], ["O", 0.8441, 0.1551, 0.1587], ["O", 0.4868, 0.565, 0.7769], ["O", 0.6299, 0.525, 0.9686], ["O", 0.0495, 0.8352, 0.4298], ["Ho", 0.5325, 0.4231, 0.6429], ["O", 0.7567, 0.0606, 0.824], ["O", 0.5569, 0.4502, 0.2081], ["O", 0.0885, 0.0945, 0.2742], ["Ho", 0.2761, 0.1781, 0.3556], ["Ho", 0.1564, 0.4508, 0.4802], ["Ho", 0.7247, 0.5082, 0.3283], ["O", 0.888, 0.1536, 0.5005], ["Mg", 0.4901, 0.0094, 0.4652], ["O", 0.1541, 0.7587, 0.6561], ["O", 0.303, 0.149, 0.1568], ["Ho", 0.8573, 0.3787, 0.6727]]}, "run_times": ["r²SCAN and HSE06 on the channel's crystal in our DFT code (8 atoms): 85 s on 16 vCPUs (Intel Xeon).", "melt, quench and vibrations of the glass with PET-MAD, 6 runs (96 atoms): 2,097 to 2,269 s each on 4 vCPUs (AMD EPYC).", "r²SCAN relaxation of the glass in our DFT code, 6 runs (96 atoms): 159 to 486 s each on 16 vCPUs (AMD EPYC, Intel Xeon).", "levels of the glass in our DFT code, once with HSE06 and twice with dielectric-dependent PBE0, 6 runs (96 atoms): 196 to 434 s each on 16 vCPUs (AMD EPYC, Intel Xeon).", "melt and quench of the insulator on the channel with PET-MAD, 10 runs (232 atoms): 921 to 1,256 s each on 16 vCPUs (AMD EPYC).", "r²SCAN relaxation of the stack in our DFT code, 10 runs (232 atoms): 219 to 548 s each on 16 vCPUs (AMD EPYC, Intel Xeon)."]}